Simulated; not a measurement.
{"formula": "SrSi2B2O8", "space_group": "Pnma", "property": "phonon spectrum", "method": {"name": "harmonic phonons by finite displacements in r²SCAN", "program": "The DFT code for the forces and phonopy 4.13 for the interpolation, with our own scripts for the force constants and sums", "known_error": "In our tests of r²SCAN on insulators without moments, the highest optical frequency at Γ, without any longitudinal shift, was typically 1.3% from the measured one (91 crystals) and the entropy at 298 K 1.2% (62), with nine in ten within about 6 and 4%, but one soft polar mode was 30% too low."}, "notes": ["The force constants are from frozen waves at 8 distinct wavevectors, on a superlattice that is at least 15 Å across.", "The LO–TO splitting is from Born charges and ε∞ found by perturbation theory with r²SCAN.", "The optical frequencies at Γ are without the shift of the longitudinal modes.", "The sums over the modes are given whether or not the crystal survives to each temperature, and leave out anharmonicity and thermal expansion.", "An instability between the calculated wavevectors could be missed, as could a weak one to a uniform strain.", "The Debye temperature is that of a Debye spectrum with the same mean frequency, and can lie far from the usual one, which rests on the sound waves.", "The dispersion's lines are in the reciprocal axes of the conventional cell, and run from Γ up to the wave that doubles the primitive cell. A point with * is interpolated, which is least sure for the lowest branches, and can make a real mode imaginary. At ζ = 0 the longitudinal modes have their shift for that direction. Only the lowest and the highest modes are listed, and … stands for the rest.", "Wavevectors q are in the reciprocal axes of the conventional cell.", "The remaining notes are on the crystal's structure and ground state.", "The gap in r²SCAN is typically 20 to 30% too narrow, by our tests."], "values": {"has_imaginary_modes": false, "highest_frequency_cm-1": 1217, "optical_frequencies_at_gamma_cm-1": [87, 97, 101, 102, 108, 112, 113, 118, 125, 128, 130, 132, 140, 147, 147, 156, 159, 161, 163, 164, 179, 180, 187, 195, 195, 207, 209, 210, 214, 231, 238, 257, 258, 265, 266, 268, 291, 297, 300, 300, 300, 302, 308, 317, 320, 325, 328, 330, 339, 345, 363, 378, 379, 396, 396, 397, 406, 416, 417, 419, 425, 429, 430, 432, 447, 453, 453, 456, 459, 468, 468, 473, 510, 522, 522, 533, 546, 550, 561, 562, 570, 577, 588, 595, 604, 605, 606, 612, 615, 619, 620, 634, 646, 668, 683, 697, 713, 719, 735, 737, 764, 770, 817, 853, 856, 857, 861, 862, 873, 880, 884, 900, 916, 917, 920, 923, 930, 932, 946, 948, 951, 953, 959, 967, 968, 969, 976, 978, 984, 984, 1004, 1004, 1006, 1016, 1017, 1018, 1024, 1031, 1055, 1077, 1090, 1099, 1110, 1116, 1119, 1120, 1134, 1134, 1135, 1136, 1136, 1150, 1175], "highest_longitudinal_frequency_at_gamma_cm-1": 1217, "frequencies_at_zone_boundary_cm-1": {"q = (0, 1/2, 0)": [73, 73, 91, 91, 96, 96, 104, 104, 117, 117, 118, 118, 125, 125, 135, 135, 144, 144, 148, 148, 157, 157, 182, 182, 182, 182, 206, 206, 207, 207, 219, 219, 231, 231, 243, 243, 251, 251, 264, 264, 287, 287, 307, 307, 310, 310, 319, 319, 342, 342, 352, 352, 363, 363, 364, 364, 375, 375, 401, 401, 404, 404, 430, 430, 430, 430, 449, 449, 458, 458, 477, 477, 493, 493, 502, 502, 523, 523, 524, 524, 553, 553, 563, 563, 580, 580, 588, 588, 596, 596, 612, 612, 616, 616, 638, 638, 683, 683, 720, 720, 737, 737, 738, 738, 831, 831, 832, 832, 870, 870, 872, 872, 894, 894, 907, 907, 915, 915, 923, 923, 940, 940, 946, 946, 956, 956, 961, 961, 984, 984, 990, 990, 993, 993, 995, 995, 1001, 1001, 1020, 1020, 1079, 1079, 1087, 1087, 1106, 1106, 1114, 1114, 1131, 1131, 1148, 1148, 1154, 1154, 1182, 1182], "q = (0, 0, 1/2)": [75, 75, 82, 82, 94, 94, 107, 107, 123, 123, 127, 127, 128, 128, 137, 137, 142, 142, 156, 156, 164, 164, 169, 169, 181, 181, 201, 201, 208, 208, 217, 217, 237, 237, 249, 249, 259, 259, 271, 271, 286, 286, 290, 290, 303, 303, 309, 309, 349, 349, 350, 350, 354, 354, 382, 382, 390, 390, 398, 398, 419, 419, 420, 420, 437, 437, 442, 442, 453, 453, 458, 458, 475, 475, 496, 496, 533, 533, 534, 534, 554, 554, 555, 555, 578, 578, 594, 594, 610, 610, 616, 616, 620, 620, 646, 646, 673, 673, 709, 709, 719, 719, 758, 758, 809, 809, 843, 843, 862, 862, 873, 873, 888, 888, 914, 914, 919, 919, 929, 929, 938, 938, 951, 951, 967, 967, 968, 968, 976, 976, 982, 982, 996, 996, 1004, 1004, 1017, 1017, 1027, 1027, 1068, 1068, 1083, 1083, 1108, 1108, 1118, 1118, 1129, 1129, 1134, 1134, 1151, 1151, 1180, 1180], "q = (1/2, 0, 0)": [79, 79, 82, 82, 96, 96, 100, 100, 114, 114, 127, 127, 136, 136, 139, 139, 140, 140, 157, 157, 157, 157, 161, 161, 185, 185, 194, 194, 195, 195, 230, 230, 241, 241, 245, 245, 265, 265, 273, 273, 278, 278, 293, 293, 298, 298, 322, 322, 344, 344, 348, 348, 374, 374, 376, 376, 379, 379, 418, 418, 423, 423, 424, 424, 436, 436, 438, 438, 448, 448, 451, 451, 463, 463, 495, 495, 527, 527, 527, 527, 552, 552, 572, 572, 580, 580, 598, 598, 605, 605, 616, 616, 618, 618, 660, 660, 683, 683, 705, 705, 707, 707, 759, 759, 793, 793, 857, 857, 864, 864, 868, 868, 884, 884, 909, 909, 918, 918, 928, 928, 940, 940, 947, 947, 962, 962, 968, 968, 980, 980, 995, 995, 1003, 1003, 1005, 1005, 1018, 1018, 1024, 1024, 1058, 1058, 1074, 1074, 1100, 1100, 1118, 1118, 1131, 1131, 1131, 1131, 1146, 1146, 1201, 1201], "q = (1/2, 1/2, 0)": [88, 88, 88, 88, 105, 105, 105, 105, 111, 111, 111, 111, 135, 135, 135, 135, 147, 147, 147, 147, 172, 172, 172, 172, 193, 193, 193, 193, 208, 208, 208, 208, 233, 233, 233, 233, 257, 257, 257, 257, 287, 287, 287, 287, 322, 322, 322, 322, 343, 343, 343, 343, 370, 370, 370, 370, 397, 397, 397, 397, 418, 418, 418, 418, 440, 440, 440, 440, 468, 468, 468, 468, 491, 491, 491, 491, 522, 522, 522, 522, 553, 553, 553, 553, 585, 585, 585, 585, 607, 607, 607, 607, 629, 629, 629, 629, 703, 703, 703, 703, 738, 738, 738, 738, 832, 832, 832, 832, 870, 870, 870, 870, 906, 906, 906, 906, 926, 926, 926, 926, 940, 940, 940, 940, 953, 953, 953, 953, 985, 985, 985, 985, 992, 992, 992, 992, 1015, 1015, 1015, 1015, 1088, 1088, 1088, 1088, 1101, 1101, 1101, 1101, 1128, 1128, 1128, 1128, 1180, 1180, 1180, 1180], "q = (0, 1/2, 1/2)": [88, 88, 99, 99, 103, 103, 108, 108, 112, 112, 118, 118, 125, 125, 137, 137, 155, 155, 159, 159, 170, 170, 172, 172, 186, 186, 193, 193, 208, 208, 210, 210, 239, 239, 242, 242, 246, 246, 270, 270, 271, 271, 282, 282, 304, 304, 331, 331, 331, 331, 351, 351, 372, 372, 375, 375, 393, 393, 396, 396, 419, 419, 428, 428, 429, 429, 437, 437, 463, 463, 470, 470, 490, 490, 514, 514, 524, 524, 533, 533, 546, 546, 551, 551, 582, 582, 583, 583, 596, 596, 612, 612, 619, 619, 623, 623, 688, 688, 728, 728, 735, 735, 739, 739, 836, 836, 851, 851, 862, 862, 868, 868, 893, 893, 894, 894, 929, 929, 936, 936, 937, 937, 941, 941, 953, 953, 959, 959, 981, 981, 990, 990, 992, 992, 996, 996, 1007, 1007, 1016, 1016, 1076, 1076, 1096, 1096, 1107, 1107, 1109, 1109, 1129, 1129, 1144, 1144, 1148, 1148, 1193, 1193], "q = (1/2, 1/2, 1/2)": [92, 92, 92, 92, 107, 107, 107, 107, 114, 114, 114, 114, 140, 140, 140, 140, 158, 158, 158, 158, 163, 163, 163, 163, 183, 183, 183, 183, 221, 221, 221, 221, 237, 237, 237, 237, 251, 251, 251, 251, 284, 284, 284, 284, 307, 307, 307, 307, 353, 353, 353, 353, 378, 378, 378, 378, 391, 391, 391, 391, 412, 412, 412, 412, 448, 448, 448, 448, 463, 463, 463, 463, 493, 493, 493, 493, 526, 526, 526, 526, 549, 549, 549, 549, 588, 588, 588, 588, 603, 603, 603, 603, 623, 623, 623, 623, 710, 710, 710, 710, 736, 736, 736, 736, 840, 840, 840, 840, 867, 867, 867, 867, 900, 900, 900, 900, 928, 928, 928, 928, 940, 940, 940, 940, 957, 957, 957, 957, 985, 985, 985, 985, 989, 989, 989, 989, 1015, 1015, 1015, 1015, 1087, 1087, 1087, 1087, 1108, 1108, 1108, 1108, 1116, 1116, 1116, 1116, 1186, 1186, 1186, 1186], "q = (1/2, 0, 1/2)": [93, 93, 98, 98, 100, 100, 110, 110, 112, 112, 114, 114, 132, 132, 143, 143, 145, 145, 147, 147, 158, 158, 179, 179, 182, 182, 199, 199, 204, 204, 214, 214, 214, 214, 244, 244, 257, 257, 285, 285, 292, 292, 295, 295, 301, 301, 319, 319, 348, 348, 357, 357, 360, 360, 360, 360, 393, 393, 400, 400, 413, 413, 428, 428, 440, 440, 444, 444, 446, 446, 463, 463, 468, 468, 483, 483, 539, 539, 545, 545, 545, 545, 548, 548, 581, 581, 597, 597, 608, 608, 613, 613, 620, 620, 659, 659, 681, 681, 707, 707, 708, 708, 758, 758, 823, 823, 825, 825, 874, 874, 874, 874, 887, 887, 909, 909, 922, 922, 929, 929, 938, 938, 941, 941, 968, 968, 980, 980, 983, 983, 984, 984, 992, 992, 1006, 1006, 1006, 1006, 1017, 1017, 1067, 1067, 1085, 1085, 1098, 1098, 1100, 1100, 1136, 1136, 1136, 1136, 1149, 1149, 1200, 1200]}, "dispersion_cm-1": {"(ζ, 0, 0)": {"ζ = 0": [0, 0, 0, 87, 97, 101, 101, 108, 112, 113, 117, 125, 129, 130, 138, 140, 147, "…", 1135, 1136, 1150, 1175, 1217], "ζ = 1/4*": [43, 45, 56, 92, 93, 97, 101, 106, 109, 119, 123, 125, 133, 135, 140, "…", 1133, 1140, 1149, 1185, 1212], "ζ = 1/2": [79, 79, 83, 83, 96, 96, 100, 100, 114, 114, 127, 127, 136, 136, 139, 139, 140, 140, 157, 157, 157, 157, 161, 161, 185, 185, 194, 194, 195, 195, "…", 1118, 1118, 1131, 1131, 1131, 1131, 1146, 1146, 1201, 1201]}, "(0, ζ, 0)": {"ζ = 0": [0, 0, 0, 87, 101, 101, 102, 108, 112, 113, 117, 125, 128, 130, 132, 140, 147, "…", 1136, 1136, 1150, 1175, 1201], "ζ = 1/4*": [43, 48, 79, 86, 99, 101, 108, 110, 111, 112, 113, 126, 126, 131, 132, "…", 1141, 1144, 1163, 1169, 1196], "ζ = 1/2": [73, 73, 91, 91, 96, 96, 104, 104, 117, 117, 118, 118, 125, 125, 135, 135, 144, 144, 148, 148, 157, 157, 182, 182, 182, 182, 206, 206, 207, 207, "…", 1114, 1114, 1131, 1131, 1148, 1148, 1154, 1154, 1182, 1182]}, "(0, 0, ζ)": {"ζ = 0": [0, 0, 0, 87, 97, 101, 101, 108, 112, 113, 117, 125, 128, 130, 132, 144, 147, "…", 1136, 1136, 1150, 1175, 1184], "ζ = 1/4*": [41, 43, 72, 91, 98, 103, 108, 109, 109, 111, 117, 120, 128, 129, 135, "…", 1136, 1146, 1151, 1177, 1183], "ζ = 1/2": [75, 75, 82, 82, 94, 94, 107, 107, 123, 123, 127, 127, 128, 128, 137, 137, 142, 142, 156, 156, 164, 164, 169, 169, 181, 181, 201, 201, 208, 208, "…", 1118, 1118, 1129, 1129, 1134, 1134, 1151, 1151, 1180, 1180]}}, "density_of_states": {"bin_width_cm-1": 100, "percent_of_modes": [3, 14, 10, 10, 11, 8, 6, 4, 6, 13, 6, 7, 0]}, "mean_frequency_cm-1": 575, "mean_frequency_by_element_cm-1": {"Sr": 133, "Si": 610, "B": 832, "O": 557}, "debye_temperature_of_the_mean_frequency_K": 1103, "widest_gap_cm-1": 14, "branch_groups": [{"branches": 96, "range_cm-1": [0, 660], "kinetic_energy_percent": {"O": 69, "Si": 14, "Sr": 12}}, {"branches": 44, "range_cm-1": [668, 1034], "kinetic_energy_percent": {"O": 45, "B": 36, "Si": 19}}, {"branches": 16, "range_cm-1": [1048, 1217], "kinetic_energy_percent": {"O": 65, "B": 23, "Si": 12}}], "zero_point_energy_meV_per_atom": 107.0, "vibrational_free_energy_meV_per_atom": {"50 K": 107, "100 K": 106, "200 K": 100, "298 K": 90, "600 K": 29, "1000 K": -100}, "vibrational_entropy_J_per_K_mol_atoms": {"50 K": 0.7, "100 K": 2.8, "200 K": 8.0, "298 K": 12.8, "600 K": 25.2, "1000 K": 36.5}, "isochoric_heat_capacity_J_per_K_mol_atoms": {"50 K": 1.7, "100 K": 4.9, "200 K": 10.2, "298 K": 14.2, "600 K": 20.7, "1000 K": 23.2}, "isochoric_specific_heat_at_298_K_J_per_g_K": 0.631, "mean_on_site_force_constant_N_per_m": {"Sr": 111, "Si": 779, "B": 485, "O": 391}, "rms_displacement_along_one_axis_at_298_K_Å": {"Sr": 0.08, "Si": 0.059, "B": 0.068, "O": 0.083}, "rms_displacement_along_one_axis_at_0_K_Å": {"Sr": 0.04, "Si": 0.039, "B": 0.05, "O": 0.055}, "rms_displacement_by_axis_at_298_K_Å": {"Sr": {"a": 0.086, "b": 0.076, "c": 0.078}, "Si": {"a": 0.063, "b": 0.059, "c": 0.056}, "B": {"a": 0.069, "b": 0.068, "c": 0.068}, "O": {"a": 0.084, "b": 0.082, "c": 0.084}}}, "structure": {"cell": {"a": 8.154, "b": 7.93, "c": 8.94}, "sites": [["Sr", "4c", 0.1127, 0.25, 0.0786], ["Si", "8d", 0.0611, 0.059, 0.6914], ["B", "8d", 0.235, 0.0819, 0.4158], ["O", "4c", 0.3048, 0.25, 0.4124], ["O", "4c", 0.4924, 0.25, 0.8268], ["O", "8d", 0.0895, 0.0726, 0.3213], ["O", "8d", 0.1344, 0.0359, 0.8594], ["O", "8d", 0.2007, 0.0176, 0.568]], "relaxed_in": "r²SCAN", "starting_structure": "a measured one from the Crystallography Open Database"}, "ground_state": {"method": "r²SCAN", "program": "dft", "energy_above_hull_meV_per_atom": 0, "magnetic_order": "none"}, "notes_on_the_results": {"notes": ["The zone's boundary is listed only where a wave doubles the cell. The softest mode there has 44% of its kinetic energy on O, 36% on Sr and 13% on Si, and moves the atoms mostly along a. O moves furthest."]}, "run_times": {"this_property": ["r²SCAN single point (52 atoms, 16 k-points): 35 s on 4 vCPUs (AMD EPYC).", "r²SCAN single point, 187 runs: from 13 s (52 atoms, 16 k-points) to 58 s (104 atoms, 8 k-points) on 16 vCPUs, summing to 82 min.", "r²SCAN DFPT permittivity and Born charges with their ground state (52 atoms, 3×3×3 k-mesh, further k-points of its own for the field's response): 39 s on 16 vCPUs (AMD EPYC).", "phonopy, phonon spectrum and thermal properties from given force constants (52 atoms): 11 s on 4 vCPUs (AMD EPYC).", "phonopy, phonon density of states from given force constants (52 atoms): 4 s on 4 vCPUs (AMD EPYC).", "phonopy, phonon dispersion from given force constants (52 atoms): 3 s on 4 vCPUs (AMD EPYC).", "Together these used 22 vCPU-hours."]}}